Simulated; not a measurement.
{"formula": "LiBiO2", "space_group": "P4/nmm", "property": "one free layer's structure and bands, and the energy to peel it off the crystal", "method": {"name": "r²SCAN+rVV10, with HSE06 for the gap that is marked so", "program": "dft", "known_error": "In our tests its exfoliation energies lay within the wide scatter of measurements for three crystals and 35% under the one measurement for a fourth, the gaps of 11 monolayers were on average a fifth narrower than tunnelling spectra give on a substrate (which itself narrows them), and the ionisation energies of three dichalcogenides were within 0.15 eV of the usual values on a substrate, so that with the narrow gaps their affinities came out 0.4 to 0.6 eV too large, while wide-gap BN's ionisation energy was 1.5 eV too small. Those tests were all without HSE06."}, "notes": ["The layer's other figures leave out spin–orbit coupling.", "The layer was relaxed with about 14 Å of vacuum between its images, keeping its symmetry, and wasn't tested for distortions or unstable vibrations. Its cell is converged to about 0.3% by its stress, with any steps made between relaxations in fixed cells.", "The space group and the ground state are the bulk crystal's, as are the sizes of the errors in the later notes, though their warnings about the method hold for the layer too.", "The remaining notes are on the crystal's structure and ground state.", "A real form can lie above another if it is made at high pressure or temperature. DFT can also misrank two forms, as r²SCAN puts rutile above anatase, and hcp Co above bcc.", "The gap in r²SCAN+rVV10 is typically 20 to 30% too narrow, by our tests.", "With spin–orbit coupling a gap in r²SCAN+rVV10 is usually too narrow, so it needn't be nearer the real one than the gap without."], "caution": "Some of these results are doubtful; see the notes after them.", "values": {"exfoliation_energy_meV_per_Å2": 25.3, "exfoliation_energy_meV_per_atom": 37, "layer_band_gap_eV": 1.62, "layer_gap_is_direct": true, "layer_valence_top_at": "X", "layer_conduction_bottom_at": "X", "layer_band_gap_hse06_eV": 1.99, "layer_band_gap_with_spin_orbit_eV": 1.29, "layer_ionisation_energy_eV": 4.51, "layer_electron_affinity_eV": 2.89, "layer_magnetic_order": "none", "layer_thickness_between_outermost_nuclei_Å": 5.82, "layer_strain_when_freed_percent": -0.3, "layer_spacing_in_the_crystal_Å": 9.32, "shortest_contact_between_layers_Å": 3.48}, "structure": {"free_layer": {"layer_group_in_its_standard_setting": "p4/nmm", "cell": {"a": 3.42, "b": 3.42, "gamma": 90.0}, "columns": ["element", "x", "y", "height_Å"], "atoms": [["Li", 0.0, 0.5, 0.0], ["Li", 0.5, 0.0, 0.0], ["Bi", 0.5, 0.5, -2.911], ["Bi", 0.0, 0.0, 2.911], ["O", 0.0, 0.0, -2.889], ["O", 0.5, 0.5, -0.894], ["O", 0.0, 0.0, 0.894], ["O", 0.5, 0.5, 2.889]], "relaxed_in": "r²SCAN+rVV10"}, "bulk_crystal": {"origin_choice": 2, "cell": {"a": 3.431, "c": 9.322}, "sites": [["Li", "2a", 0.75, 0.25, 0], ["Bi", "2c", 0.25, 0.25, 0.3125], ["O", "2c", 0.25, 0.25, 0.0955], ["O", "2c", 0.25, 0.25, 0.6861]], "relaxed_in": "r²SCAN+rVV10", "starting_structure": "a calculated one from the Materials Project"}}, "ground_state": {"method": "r²SCAN+rVV10", "program": "dft", "energy_above_hull_meV_per_atom": 61, "magnetic_order": "none"}, "notes_on_the_results": {"notes": ["Where the edges lie is less sure than the gap, since other valleys may come close.", "In HSE06, by the DFT code, at the same positions and without spin–orbit coupling, the layer's gap is 1.99 eV, direct or nearly so. The crystal's gap in HSE06 is 1.67 eV.", "In the DFT code's r²SCAN+rVV10, the layer's gap is 1.29 eV with spin–orbit coupling and 1.62 eV without.", "The shortest contact between the crystal's layers is Bi–O, which may be partly a chemical bond, unlike those in the van der Waals crystals of our tests.", "The remaining notes are on the crystal's structure and ground state.", "The crystal lies 61 meV per atom above another structure of this formula, one from the Materials Project in space group C2/c."]}, "run_times": {"this_property": ["r²SCAN+rVV10 single point, 5 runs (8 atoms): from 5 s (32 k-points, cell with vacuum) to 8 s (147 k-points) on 4 vCPUs (AMD EPYC), summing to 35 s.", "r²SCAN+rVV10 relaxation in a fixed cell, 3 runs (8 atoms, 49 k-points, cell with vacuum, 5 steps): 9 to 13 s each on 4 vCPUs (AMD EPYC), summing to 31 s.", "r²SCAN+rVV10 single point with band energies, 4 runs (8 atoms, 49 k-points, cell with vacuum): from 8 s (bands at 8 k-points) to 12 s (bands at 45 k-points) on 4 vCPUs (AMD EPYC), summing to 40 s.", "HSE06 single point with band energies, 2 runs (8 atoms): 9 s (50 k-points, bands at 2 k-points) and 15 s (128 k-points, bands at 3 k-points) on 16 vCPUs (AMD EPYC).", "r²SCAN+rVV10+SOC single point with band energies, 2 runs (8 atoms, 32 k-points, cell with vacuum): 6 s (bands at 9 k-points) and 8 s (with a search for the band edges over many further k-points) on 16 vCPUs (AMD EPYC).", "Together these used 17 vCPU-minutes."]}}